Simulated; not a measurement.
{"formula": "Ta2Mn3Si", "space_group": "P6_3/mmc", "property": "magnetic moments under pressure", "method": {"name": "r²SCAN, from cells of slightly less and more volume with the shape and atoms relaxed, at 0 K", "program": "dft", "known_error": "In our tests of r²SCAN on three strongly magnetic metals, the net moment's fall with pressure was within 12% of the measured one in two of them, but three times too small in YFe₂, and in 29 crystals whose d ln m/d ln V was 1 or more, another meta-GGA found no magnetic order in half, and typically differed by a factor of two in the rest."}, "notes": ["r²SCAN can give V, Cr or Mn moments that are too large, or that the real metal lacks, and may then make it far too soft. In one test, on ten metals in which a third or more of the atoms were of those elements and had at least 1 μB, three bulk moduli were 24 to 43% below the measured ones, and the rest within 18%.", "The values leave out spin–orbit coupling.", "The remaining notes are on the crystal's structure and ground state.", "r²SCAN can give a metal moments that are too large, or that the real one lacks, and can choose the wrong order."], "structure": {"cell": {"a": 4.895, "c": 7.795}, "sites": [["Ta", "4f", "1/3", "2/3", 0.0641], ["Mn", "6h", 0.8296, 0.6592, 0.25], ["Si", "2a", 0, 0, 0]], "relaxed_in": "r²SCAN", "starting_structure": "a calculated one, made by putting other elements into a structure from the Materials Project or the Crystallography Open Database and relaxing it with the learned potential PET-OMat"}, "values": {"log_moment_slope_with_log_volume": 2.3, "hydrostatic_bulk_modulus_GPa": 201}, "ground_state": {"method": "r²SCAN", "program": "dft", "energy_above_hull_meV_per_atom": 0, "magnetic_order": "antiferromagnetic"}, "notes_on_the_results": {"notes": ["With 2% less and more volume (steps of 0.02 in ln V), and the shape and atoms relaxed, in the same magnetic order, the pressure changes by +4.24 and −3.81 GPa, which is a bulk modulus of 201 GPa. Each 1% of volume changes a by 0.35% and c by 0.30%.", "The integral of the spin density's size, which is 1.19 μB per atom, changes by −4.52% when squeezed and by +4.66% when stretched, so d ln m/d ln V is 2.30."]}, "run_times": {"this_property": ["r²SCAN relaxation in a fixed cell, 5 runs (12 atoms, 700 k-points, spin-polarised): from 17 s (2 steps) to 32 s (3 steps) on 16 vCPUs (AMD EPYC), summing to 2.1 min."]}}